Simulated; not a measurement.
{"formula": "SrIr3Sn2", "space_group": "P6/mmm", "property": "orbital make-up of the electronic states", "method": {"name": "r²SCAN, with Löwdin's projections of the states", "program": "our DFT code", "known_error": "In our tests on 61 crystals, our DFT code and VASP agreed within 0.05 eV on a centre and 1 point on a share nine times in ten, but another choice of orbitals often changes a share by 10 to 60% of itself, and typically moves a centre by 0.1 eV, or by 0.3 for an early metal's d and 0.7 for a metal's p."}, "notes": ["Our DFT code projects the states on free atoms' orbitals, made orthogonal by Löwdin's method, and our own script averages over energy, so counts and shares are approximate.", "A shell's centre is the mean energy of the middle 80% of its filled states, over all its element's atoms, and its marks are the means around their 10% and 90% points. Its count includes its share of the bonds, so a formally empty shell has one too.", "Energies are from the Fermi level, and states are counted down to −12 eV, or −17 for Sn 5s and Sn 5p. A shell may have gaps between its marks, so its centre is a mean and needn't be a level. Weight in a distant band can pull a mark far out, and the centre too.", "Densities of states are of both spins, and are converged to about 5%, except beside narrow peaks and in dips. Those at the Fermi level are averaged over about 0.1 eV, so beside a steep edge they take in its tail.", "The rest of the states lies in shells that aren't named, such as most elements' outer s, or in no orbital, as between the atoms. Most metals' empty p shells aren't projected on, so their neighbours' counts and shares take in part of that weight.", "The empty d shell of Sr is projected on for the shares, and not for the counts.", "The d shell of Sr is wide enough to take in part of the neighbours' states, so its weight at the Fermi level can be too high.", "These states are calculated without spin–orbit coupling, which would split Ir 5d and Sn 5p."], "values": {"filled_shells": {"Ir 5d": {"electrons_per_atom": 8.3, "centre_eV": -2.38, "lower_mark_eV": -4.7, "upper_mark_eV": -0.7}, "Sn 5s": {"electrons_per_atom": 1.4, "centre_eV": -8.46, "lower_mark_eV": -10.3, "upper_mark_eV": -3.6}, "Sn 5p": {"electrons_per_atom": 2.8, "centre_eV": -3.98, "lower_mark_eV": -6.8, "upper_mark_eV": -1.0}}, "states_at_the_fermi_level_per_eV_per_atom": 0.4, "mean_states_per_eV_per_atom_in_ranges_from_the_fermi_level": {"−1.5 to 0 eV": 1.03, "−0.3 to 0 eV": 0.38, "0 to 0.3 eV": 0.47, "0 to 1.5 eV": 0.33}, "shares_at_the_fermi_level_percent": {"Ir 5d": 60, "Sn 5p": 22, "Sr 4d": 6, "Sn 5s": 3, "the rest": 9}, "states_at_the_fermi_level_per_eV_per_atom_of_its_element": {"Sr 4d": 0.15, "Ir 5d": 0.48, "Sn 5s": 0.033, "Sn 5p": 0.26}}, "structure": {"cell": {"a": 5.868, "c": 4.092}, "sites": [["Sr", "1a", 0, 0, 0], ["Ir", "3g", 0.5, 0, 0.5], ["Sn", "2c", "1/3", "2/3", 0]], "relaxed_in": "r²SCAN", "starting_structure": "a calculated one from the Alexandria database"}, "ground_state": {"method": "r²SCAN", "program": "our DFT code", "energy_above_hull_meV_per_atom": 89, "magnetic_order": "none"}, "notes_on_the_results": {"notes": ["Within 1.5 eV of the Fermi level the density of states, per eV and atom and averaged over about 0.1 eV, is highest (1.72) at −1.15 eV. Within 1.5 eV of the Fermi level it is lowest (0.19) at +0.60 eV."]}, "run_times": {"this_property": ["Our DFT code, r²SCAN single point with density of states, 2 runs (6 atoms, 441 k-points, 2,704-point k-mesh for the density of states): 57 to 71 s each on 4 vCPUs (Intel Xeon).", "Of these, the runs added for the analysis of the shells (methods run: r²SCAN) used 3.8 vCPU-minutes.", "Of these, the runs added for the analysis of the Fermi level (methods run: r²SCAN) used 4.7 vCPU-minutes.", "A calculation may also rest on runs that weren't added for it."]}}